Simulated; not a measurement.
{"formula": "Cs2AgLuF6", "space_group": "Fm-3m", "property": "refractive index and optical absorption", "method": {"name": "r²SCAN by independent particles, moved to HSE06's gap, without excitons, local fields, phonons or spin–orbit coupling", "program": "dft", "known_error": "In our tests on 54 crystals with direct gaps over 1.2 eV, it missed the refractive index measured below the gap by 3% on average, while Abbe numbers were about a quarter too high, and absorption near the edge was often only half the measured."}, "notes": ["r²SCAN puts lutetium's filled 4f level too high, so it may form the valence top here or mix into it, where a real crystal's doesn't.", "The onsets rest on HSE06's gap, which is too narrow in such halides, and leave out excitons, which lower a real edge and so take back part of that error. In our tests on five, that gap lay from 1.5 eV under the measured edge of absorption to 0.3 above it.", "The remaining notes are on the crystal's structure and ground state.", "r²SCAN puts Cu's and Ag's filled d levels too high, so such a compound's gap is typically 1 to 2 eV too narrow, and can close."], "caution": "Some of these results are doubtful; see the notes after them.", "values": {"refractive_index_at_long_wavelengths": 1.55, "electronic_permittivity": 2.4, "refractive_index_at_589_nm": 1.56, "abbe_number": 78, "onset_of_direct_absorption_at_1_per_μm_eV": 6.28, "onset_above_band_gap_eV": 1.0, "onset_of_direct_absorption_at_10_per_μm_eV": 7.91, "direct_absorption_at_589_nm_per_μm": 0, "efficiency_of_an_ideal_solar_cell_0.5_μm_thick_by_direct_absorption_percent": 0.0}, "structure": {"cell": {"a": 9.154}, "sites": [["Cs", "8c", 0.25, 0.25, 0.25], ["Ag", "4a", 0, 0, 0], ["Lu", "4b", 0.5, 0.5, 0.5], ["F", "24e", 0.2676, 0, 0]], "relaxed_in": "r²SCAN", "starting_structure": "a guess, made by putting other elements into another crystal's structure, and relaxing or resizing it with learned potentials"}, "ground_state": {"method": "r²SCAN", "program": "dft", "energy_above_hull_meV_per_atom": 0, "magnetic_order": "none"}, "notes_on_the_results": {"notes": ["Every transition is moved up by 1.47 eV, which makes the least direct gap 5.55 eV, as in HSE06. The band gap in HSE06 is 5.28 eV, and without phonons nothing is absorbed between the two.", "The transition across r²SCAN's least direct gap, at Γ, is forbidden or nearly so: its Kane energy 2|p|²/m is under 0.01 eV. The first transition at that point whose mean Kane energy is 1 eV or more lies 1.42 eV higher.", "Direct absorption that is under 1 per μm, but can still matter in a thick piece, begins at the least direct gap of 5.55 eV.", "Up to 13 eV, the mean ε₂, smoothed by 0.1 eV, has 5 peaks, of which the lowest in energy and the most prominent are 0.14 at 6.5 eV, 1.4 at 9.3 eV, 1.6 at 10.2 eV and 3.2 at 12.1 eV.", "Spin–orbit coupling, which is left out, narrows the band gap by 0.07 eV, and may move the onsets by as much."]}, "run_times": {"this_property": ["HSE06 single point with band energies (10 atoms, 3×3×3 k-mesh, bands at 3 k-points): 9 s on 16 vCPUs (Intel Xeon).", "r²SCAN single point with independent-particle optics (10 atoms, 5×5×5 k-mesh, 95 bands, k·p interpolation between the k-points): 41 s on 4 vCPUs (Intel Xeon).", "r²SCAN single point with independent-particle optics (10 atoms, 5×5×5 k-mesh, 1 k-point for the optics, 26 empty bands): 12 s on 4 vCPUs (Intel Xeon).", "Together these used 5.9 vCPU-minutes."]}}